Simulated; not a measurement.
{"formula": "Nd2Zr2O7", "space_group": "Fd-3m", "property": "the electronic and static permittivities, Born charges and optical vibrations at Γ", "method": {"name": "the dielectric response, starting from the crystal as relaxed in BLYP", "program": "our DFT code", "run_in": "BLYP", "as_run": ["Our DFT code calculated the response to a field and the vibrations at Γ by perturbation theory in BLYP, for the relaxed crystal."], "by_quantity": ["birefringence: BLYP, of the electrons alone, at long wavelengths; in size", "refractive index: BLYP, of the electrons alone, at long wavelengths"], "in_general": "Perturbation theory gives the electronic permittivity and, except in most magnets, the Born charges. Where it can't take the ground state's functional, another stands in. Harmonic vibrations give the ions' part. Against measurements, r²SCAN's electronic permittivity was typically 5% off (HSE06's 2%), at worst 31% high or 66% low, and the top frequency 3%. Across 120 crystals, r²SCAN's static permittivity was typically 4% off below 20, and 21% above. Our DFT code gives the electrons' response and force constants. A repeat uses VASP. Our own scripts take slopes where runs give only forces or Berry phases, impose symmetry and sum rules, find the modes, and apply Gonze and Lee's formulas.", "caveats": ["Our PAW files hold the 4f electrons of Nd in the core, as those of a trivalent ion, so its 4f moments and levels are left out unless a method treats that shell by name."]}, "notes": ["Our DFT code calculated the response to a field and the vibrations at Γ by perturbation theory in BLYP, for the relaxed crystal."], "caution": "Some of these results are doubtful; see the notes after them.", "structure": {"origin_choice": 2, "cell": {"a": 10.873}, "sites": [["Nd", "16c", 0, 0, 0], ["Zr", "16d", 0.5, 0.5, 0.5], ["O", "8a", 0.125, 0.125, 0.125], ["O", "48f", 0.4168, 0.125, 0.125]], "relaxed_in": "BLYP", "starting_structure": "a measured one from the Crystallography Open Database"}, "values": {"electronic_permittivity": 4.69, "static_permittivity": 48.3, "refractive_index": 2.165, "birefringence": 0, "lowest_optical_vibration_at_Γ_in_cm⁻¹": 3, "highest_vibration_at_Γ_without_the_longitudinal_shift_in_cm⁻¹": 713, "highest_vibration_at_Γ_with_the_longitudinal_shift_in_cm⁻¹": 713}, "notes_on_the_results": {"notes": ["Electronic permittivity ε∞, with the ions held: 4.69. Well below the gap and above the vibrations, the mean gives a refractive index of 2.165.", "Born charges in e, as means over directions: Nd +4.10, Zr +5.69 (principal values +4.99, +6.04 and +6.04), O1 −2.79, O2 −2.80 (principal values −4.01, −2.46 and −1.92).", "Static permittivity, with the ions free and the cell held: 48.3. Of the 43.6 that the ions add to the mean, 17.0 comes from the vibration at 75 cm⁻¹ (kinetic energy 52% Nd, 30% Zr and 17% O), 9.33 from that at 178 cm⁻¹ (47% Zr and 47% O) and 8.16 from that at 300 cm⁻¹ (55% Zr and 36% O). The polar vibrations' mean frequency, weighted by what each adds and taken over inverse squares, is 105 cm⁻¹.", "Optical vibrations at Γ, without the longitudinal shift, run from 3 to 713 cm⁻¹, and number 63. The lowest one's kinetic energy is 99% Nd, and the highest one's 100% O. With the field that a long polar wave brings, the polar vibrations reach 630 cm⁻¹ at most, so the highest frequency is still the 713 of one that isn't polar.", "The lowest frequency is too near zero to tell whether the crystal would distort, since for such a vibration a real one under 20 cm⁻¹ can't be told from an imaginary one."], "on_the_method": {"caveats": ["The lowest frequency is too near zero to tell whether the crystal would distort, since for such a vibration a real one under 20 cm⁻¹ can't be told from an imaginary one."]}}, "run_times": {"this_calculation": ["Our DFT code, BLYP DFPT Γ-point phonons, permittivity and Born charges with their ground state (22 atoms, 3×3×3 k-mesh, 4×4×4 k-mesh for the field's response in a reduced basis): 51 s on 16 vCPUs (AMD EPYC)."]}}